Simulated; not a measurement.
{"formula": "Ba3Sr2Al5Sn", "space_group": "P-6m2", "property": "Mössbauer parameters", "of": {"nucleus": "119Sn"}, "method": {"name": "r²SCAN", "program": "dft", "known_error": "In our tests its isomer shifts missed 27 measured ones by 0.12 mm/s on average, and its splittings were typically a quarter off, and too large for tin(II)."}, "notes": ["The parameters are for atoms at rest. Velocities are for the γ ray of 23.87 keV. The splitting has the sign of eQVzz, for the excited level's tabulated quadrupole moment Q of −132 mb (Stone, IAEA, INDC(NDS)-0833, 2021).", "The isomer shift is against CaSnO₃ or SnO₂, from the density at the nucleus by a straight line that is fitted to the measured shifts of 27 sites. How well it ranks similar crystals hasn't been tested.", "Spin–orbit coupling is left out, which can move the gradients at and beside Sn. In our tests it moved some heavy elements' by next to nothing, and Bi's in Bi₂Se₃ by over half."], "values": {"sites": {"Sn": {"isomer_shift_mm_per_s": 2.03, "quadrupole_splitting_mm_per_s": 0.01, "Vzz_1e21_V_per_m2": -0.175, "asymmetry": 0, "Vzz_axis": "along c (towards a neighbouring Ba)"}}}, "structure": {"cell": {"a": 6.005, "c": 11.06}, "sites": [["Ba", "1a", 0, 0, 0], ["Ba", "2h", "1/3", "2/3", 0.3274], ["Sr", "2i", "2/3", "1/3", 0.1986], ["Al", "2g", 0, 0, 0.3194], ["Al", "3k", 0.8231, 0.1769, 0.5], ["Sn", "1c", "1/3", "2/3", 0]], "relaxed_in": "r²SCAN", "starting_structure": "a calculated one from the Open Quantum Materials Database"}, "ground_state": {"method": "r²SCAN", "program": "dft", "energy_above_hull_meV_per_atom": 45, "magnetic_order": "none"}, "notes_on_the_results": {"notes": ["By Löwdin's projections, Sn's valence shell holds 1.40 s and 3.09 p electrons, of which the p orbital along the axis of Vzz holds 1.00 electrons, and the two across it 1.04 each on average. These counts move charge from anions to cations, so they compare only between sites with like neighbours, and to about 0.03 electron. In our tests an imbalance of under 0.2 electron followed the gradient poorly. In a few test crystals an s electron was worth about +3.6 mm/s of shift, and a p electron −0.4."]}, "run_times": {"this_property": ["r²SCAN single point with electric field gradients (11 atoms, 726 k-points): 7 s on 16 vCPUs (AMD EPYC).", "r²SCAN single point with electric field gradients (11 atoms, 320 k-points): 15 s on 4 vCPUs (AMD EPYC).", "r²SCAN single point (11 atoms, 320 k-points): 15 s on 4 vCPUs (AMD EPYC).", "Together these used 3.9 vCPU-minutes."]}}